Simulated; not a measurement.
{"material": "amorphous SiO₂/largely crystalline HfO₂ with an oxide layer of 75% Ce and 25% Al", "family": "dipole layers between amorphous silica and largely crystalline hafnia", "design": {"dopant": "Al", "codopant": "Ce", "share": 75}, "added_cations_1e14_per_cm2": {"Al": 1.81, "Ce": 5.44}, "method": "Learned potentials made this structure. NEP89 quenched the two films, and PET-MAD relaxed them, and then, with every mass set to 25 u, melted the middle of the stack at 5000 K, held it at 3200 K for 4.5 ps, cooled it to 1400 K in 9 ps and then to 100 K, and relaxed it. r²SCAN at 500 eV (PAW, Γ point, dipole correction) then relaxed it for up to 12 steps, towards 0.12 eV/Å. Atoms tagged 0 stayed where the potentials put them, and those tagged 2 moved as one body. The undoped stacks' and crystalline oxides' values were calculated beforehand in the DFT code, with the same PAW files. A threshold shift is the vacuum step of a blank, which is the same stack with a layer of HfO₂, less this stack's.", "check_against_measurements": "This method missed its check: for six elements, differences between mean shifts were 0.32 V off, where 0.25 was allowed and predicting no change gives 0.44. That supports a large change's direction, and not its size. The other quantities are unchecked. Measured with Al alone, in other stacks: +40 mV for each 10¹⁴/cm² (Suarez-Segovia et al., IEEE Electron Device Letters), and +0.12 V for 0.56 nm of its oxide (Zheng et al., IEEE Transactions on Electron Devices, 2022). No measured shift was compared for Ce.", "limits": "There is no silicon channel, gate metal or fixed charge, and the layer was put at the interface by hand. The potentials have no explicit long-range electrostatics. PET-MAD's energies favour large dipoles more than r²SCAN's do, so it probably exaggerates differences between layers. The slab's free faces can set its gap. The melt's height is fixed by an assumed volume for each oxide, which the added thickness mostly repeats.", "note": "This is one small glass. Its step scatters from glass to glass by 0.6 to 1.2 V, depending on the layer, so only the mean of many is a prediction. A state's shares are as the DFT code divides it among the atoms, and another division would give other shares.", "zero_of_the_shifts": "The blank only adds HfO₂ to HfO₂, which should shift nothing, yet its vacuum step lies 0.26 ± 0.05 V from that of the stack with no layer, for an unknown cause. So the zero of these shifts is unsure by about that much, and those from the blank were mostly more negative than the measured ones.", "threshold_shift_of_all_cells_V": {"mean": -0.369, "standard_error": 0.062, "cells": 121, "mean_from_the_stack_with_no_layer": -0.102}, "r2SCAN": {"vacuum_step_hafnia_less_silica_eV": -1.018, "slab_gap_eV": 1.265, "highest_filled_state_shares": {"O": 0.95, "Si": 0.0, "Hf": 0.05, "Ce": 0.01, "Al": 0.0}, "lowest_empty_state_shares": {"O": 0.04, "Si": 0.0, "Hf": 0.0, "Ce": 0.96, "Al": 0.0}, "threshold_shift_V": -0.91, "largest_force_left_eV_per_angstrom": 0.046, "dopants": {"Al": {"effective_coordination_number": 3.87, "oxygen_bond_angstrom": 1.768, "share_of_its_oxygens_on_Si": 0.25, "share_of_its_oxygens_on_Hf": 0.62}, "Ce": {"effective_coordination_number": 5.74, "oxygen_bond_angstrom": 2.281, "share_of_its_oxygens_on_Si": 0.31, "share_of_its_oxygens_on_Hf": 0.69}}, "Si_O_Si_bridges": 43, "oxygens_on_one_Si": 10, "O_O_bonds": 0}, "structure_from_the_learned_potentials": {"cell_angstrom": [10.5, 10.5, 29.0], "elements": "O O O O Si O O Si Si Si O O Si O O O O Si Si O O O O O Si Si O Si O O O O O Si Si Si O Si Si Si Si O O O O O O Si O O O O O O O O O O Si Si Si O O Si O O Si O O O Si O O O O O Hf O O Hf O O O O Hf O O O O O O O Hf O Hf O Hf O O Hf O O Hf Hf Hf Hf O Hf Hf O O Hf O O Hf O O O O O O Hf Hf O Hf O O O O O Hf Hf Hf O O Hf O Hf O O Hf O O O O O O O Ce O O Ce Al O Ce O O O O Ce O O O Ce Ce O Al", "tags": "10110100000110001001000101100101011111111000110110010101111011101001000121111222212212211111221112221112111221121212212121112112121222221221122211111111111111111111111", "positions_angstrom": [[2.169, 5.241, 17.386], [8.428, 9.501, 7.378], [1.25, 2.574, 9.552], [0.119, 3.621, 15.941], [6.46, 1.243, 5.902], [4.571, 7.796, 10.596], [7.334, 5.438, 5.619], [0.918, 10.482, 6.416], [5.293, 10.36, 8.147], [8.407, 6.592, 6.077], [3.147, 2.494, 5.985], [9.165, 4.768, 12.533], [7.624, 8.694, 11.316], [2.041, 4.934, 5.955], [6.105, 4.55, 7.869], [6.341, 0.931, 7.494], [5.071, 10.289, 9.74], [0.314, 2.493, 8.229], [7.405, 8.448, 8.074], [1.914, 10.007, 9.999], [0.814, 1.424, 7.139], [8.409, 8.034, 5.247], [5.873, 8.886, 7.685], [4.703, 5.223, 10.096], [0.693, 5.272, 6.823], [4.821, 9.331, 11.028], [9.592, 8.465, 14.102], [3.574, 0.929, 6.03], [9.287, 2.164, 8.622], [5.292, 2.733, 9.646], [3.861, 0.274, 7.506], [3.635, 9.883, 11.96], [2.281, 0.068, 5.518], [0.617, 9.448, 9.208], [3.835, 5.691, 14.142], [0.077, 5.152, 11.867], [3.968, 6.11, 12.556], [0.97, 6.508, 9.61], [9.069, 1.241, 9.934], [7.703, 4.136, 12.696], [2.121, 10.318, 11.591], [7.872, 6.982, 7.569], [10.147, 10.115, 5.468], [5.003, 0.852, 5.232], [7.806, 7.325, 12.119], [0.293, 7.967, 9.734], [0.218, 3.897, 7.488], [6.377, 2.315, 10.783], [1.948, 1.416, 11.813], [9.927, 5.966, 6.052], [1.153, 6.205, 8.051], [7.98, 0.442, 15.781], [7.592, 0.254, 5.242], [1.051, 9.522, 12.465], [3.555, 4.084, 7.996], [7.488, 1.248, 10.203], [2.398, 6.414, 10.36], [7.167, 3.673, 11.244], [0.919, 2.453, 11.153], [6.264, 4.364, 6.237], [3.903, 6.354, 10.942], [9.835, 10.362, 9.573], [10.436, 5.451, 10.272], [4.898, 4.13, 8.909], [9.866, 1.915, 11.198], [6.743, 2.852, 5.787], [3.355, 4.049, 6.37], [1.046, 3.836, 11.97], [0.94, 9.397, 7.62], [4.732, 4.597, 5.682], [8.635, 9.6, 5.769], [7.552, 8.535, 9.703], [4.527, 9.526, 21.953], [1.859, 8.734, 15.121], [1.855, 1.558, 15.479], [3.54, 4.19, 20.05], [0.951, 2.598, 19.638], [7.296, 0.78, 23.712], [1.998, 9.524, 21.746], [0.756, 2.526, 23.335], [7.296, 7.782, 23.724], [7.856, 3.262, 16.839], [7.296, 4.275, 23.718], [4.853, 4.28, 23.761], [5.7, 7.154, 16.978], [4.852, 7.774, 23.764], [4.532, 2.528, 21.948], [2.37, 2.47, 18.275], [6.779, 5.175, 13.516], [8.42, 4.532, 20.099], [9.742, 2.566, 18.543], [0.76, 4.645, 19.809], [6.001, 2.527, 23.341], [9.774, 9.526, 21.955], [6.206, 0.091, 16.694], [6.239, 6.381, 18.755], [7.808, 2.53, 19.16], [4.854, 0.779, 23.764], [7.247, 6.035, 21.763], [6.0, 9.526, 23.344], [9.713, 6.141, 15.066], [3.607, 7.903, 20.174], [7.604, 9.391, 19.64], [0.751, 6.027, 23.337], [4.404, 2.657, 19.002], [2.264, 10.246, 16.254], [8.197, 0.782, 20.15], [3.413, 7.776, 22.232], [5.996, 6.027, 23.344], [2.203, 9.542, 18.196], [8.951, 9.466, 18.307], [8.66, 7.778, 22.246], [6.332, 1.442, 18.245], [7.246, 9.528, 21.759], [9.972, 6.136, 19.725], [4.53, 6.029, 21.944], [10.108, 4.28, 23.766], [0.59, 0.678, 20.015], [2.049, 7.78, 23.71], [6.111, 3.72, 19.57], [9.776, 6.03, 21.951], [0.782, 7.222, 14.367], [0.344, 9.6, 18.93], [3.989, 0.796, 19.895], [3.416, 4.278, 22.229], [6.015, 9.186, 18.444], [3.921, 7.568, 17.674], [2.003, 2.529, 21.746], [8.525, 7.673, 20.218], [2.049, 4.274, 23.704], [4.008, 9.456, 18.956], [3.418, 0.777, 22.23], [8.664, 4.279, 22.244], [10.109, 0.778, 23.764], [9.779, 2.53, 21.952], [0.754, 9.524, 23.336], [4.195, 10.403, 16.949], [8.666, 0.778, 22.241], [2.049, 0.775, 23.7], [6.523, 8.635, 15.851], [9.109, 4.869, 16.507], [2.0, 6.033, 21.751], [10.107, 7.775, 23.768], [7.251, 2.532, 21.757], [6.196, 9.34, 11.908], [4.904, 6.383, 15.168], [2.308, 5.853, 14.667], [8.623, 9.832, 11.915], [7.194, 0.788, 13.572], [9.614, 0.841, 13.877], [4.096, 4.073, 14.403], [2.752, 6.156, 19.132], [6.783, 5.332, 19.988], [5.822, 1.632, 12.125], [7.753, 7.108, 14.266], [0.358, 10.494, 17.001], [0.78, 7.605, 19.443], [5.753, 1.379, 15.113], [4.568, 3.401, 17.078], [6.027, 3.726, 15.466], [7.728, 2.918, 13.812], [7.249, 5.782, 16.087], [9.376, 6.076, 17.921], [2.377, 3.594, 16.119], [9.823, 1.535, 15.955], [0.666, 6.462, 12.555], [9.972, 9.835, 13.069]]}, "structure_after_r2SCAN": {"cell_angstrom": [10.5, 10.5, 29.0], "elements": "O O O O Si O O Si Si Si O O Si O O O O Si Si O O O O O Si Si O Si O O O O O Si Si Si O Si Si Si Si O O O O O O Si O O O O O O O O O O Si Si Si O O Si O O Si O O O Si O O O O O Hf O O Hf O O O O Hf O O O O O O O Hf O Hf O Hf O O Hf O O Hf Hf Hf Hf O Hf Hf O O Hf O O Hf O O O O O O Hf Hf O Hf O O O O O Hf Hf Hf O O Hf O Hf O O Hf O O O O O O O Ce O O Ce Al O Ce O O O O Ce O O O Ce Ce O Al", "tags": "10110100000110001001000101100101011111111000110110010101111011101001000121111222212212211111221112221112111221121212212121112112121222221221122211111111111111111111111", "positions_angstrom": [[1.923, 4.877, 17.225], [8.428, 9.501, 7.378], [1.245, 2.56, 9.553], [-0.077, 3.309, 15.821], [6.46, 1.243, 5.902], [4.49, 7.755, 10.63], [7.334, 5.438, 5.619], [0.918, 10.482, 6.416], [5.293, 10.36, 8.147], [8.407, 6.592, 6.077], [3.147, 2.494, 5.985], [9.096, 4.674, 12.492], [7.581, 8.601, 11.295], [2.041, 4.934, 5.955], [6.105, 4.55, 7.869], [6.341, 0.931, 7.494], [5.054, 10.251, 9.742], [0.314, 2.493, 8.229], [7.405, 8.448, 8.074], [1.9, 10.006, 10.003], [0.814, 1.424, 7.139], [8.409, 8.034, 5.247], [5.873, 8.886, 7.685], [4.696, 5.202, 10.104], [0.693, 5.272, 6.823], [4.777, 9.293, 11.024], [9.54, 8.301, 14.09], [3.574, 0.929, 6.03], [9.287, 2.164, 8.622], [5.274, 2.702, 9.604], [3.861, 0.274, 7.506], [3.612, 9.874, 11.963], [2.281, 0.068, 5.518], [0.612, 9.432, 9.206], [3.669, 5.394, 14.057], [-0.014, 5.098, 11.807], [3.875, 5.98, 12.542], [0.93, 6.48, 9.605], [9.063, 1.213, 9.908], [7.641, 4.028, 12.664], [2.097, 10.317, 11.594], [7.872, 6.982, 7.569], [10.147, 10.115, 5.468], [5.003, 0.852, 5.232], [7.745, 7.218, 12.068], [0.289, 7.952, 9.739], [0.218, 3.897, 7.488], [6.351, 2.236, 10.726], [1.942, 1.415, 11.824], [9.927, 5.966, 6.052], [1.153, 6.205, 8.051], [7.823, 0.174, 15.702], [7.592, 0.254, 5.242], [1.019, 9.528, 12.458], [3.555, 4.084, 7.996], [7.478, 1.17, 10.172], [2.341, 6.333, 10.371], [7.158, 3.57, 11.198], [0.897, 2.426, 11.143], [6.264, 4.364, 6.237], [3.844, 6.296, 10.941], [9.82, 10.331, 9.561], [10.363, 5.42, 10.22], [4.898, 4.13, 8.909], [9.851, 1.868, 11.189], [6.743, 2.852, 5.787], [3.355, 4.049, 6.37], [0.993, 3.82, 11.944], [0.94, 9.397, 7.62], [4.732, 4.597, 5.682], [8.635, 9.6, 5.769], [7.532, 8.506, 9.692], [4.35, 9.085, 21.776], [1.804, 8.429, 15.05], [1.636, 1.22, 15.385], [3.327, 3.737, 19.875], [0.82, 2.164, 19.502], [7.119, 0.338, 23.536], [1.821, 9.083, 21.57], [0.579, 2.085, 23.158], [7.119, 7.341, 23.547], [7.656, 3.004, 16.833], [7.118, 3.834, 23.542], [4.676, 3.839, 23.584], [5.579, 6.862, 16.888], [4.675, 7.333, 23.587], [4.354, 2.087, 21.771], [2.198, 2.025, 18.089], [6.668, 5.056, 13.432], [8.252, 4.112, 19.905], [9.589, 2.092, 18.384], [0.579, 4.184, 19.648], [5.824, 2.086, 23.165], [9.597, 9.084, 21.779], [6.019, -0.206, 16.52], [6.085, 6.002, 18.624], [7.628, 2.154, 19.008], [4.677, 0.337, 23.587], [7.07, 5.594, 21.587], [5.822, 9.085, 23.168], [9.548, 5.903, 14.972], [3.469, 7.474, 20.011], [7.474, 8.956, 19.463], [0.574, 5.586, 23.161], [4.237, 2.239, 18.827], [2.112, 9.938, 16.201], [8.003, 0.356, 19.948], [3.236, 7.335, 22.056], [5.818, 5.586, 23.168], [2.08, 9.112, 18.1], [8.86, 8.981, 18.176], [8.483, 7.337, 22.069], [6.111, 1.089, 18.094], [7.068, 9.087, 21.583], [9.842, 5.706, 19.594], [4.353, 5.587, 21.768], [9.931, 3.839, 23.589], [0.425, 0.258, 19.909], [1.872, 7.338, 23.534], [5.915, 3.336, 19.43], [9.599, 5.589, 21.775], [0.66, 6.965, 14.362], [0.234, 9.158, 18.862], [3.807, 0.384, 19.751], [3.239, 3.836, 22.053], [5.896, 8.789, 18.224], [3.781, 7.183, 17.541], [1.826, 2.088, 21.57], [8.369, 7.222, 20.051], [1.872, 3.832, 23.527], [3.879, 9.043, 18.847], [3.241, 0.336, 22.053], [8.487, 3.837, 22.068], [9.932, 0.337, 23.587], [9.601, 2.089, 21.775], [0.577, 9.083, 23.16], [4.034, 10.082, 16.836], [8.489, 0.336, 22.065], [1.872, 0.333, 23.524], [6.36, 8.332, 15.637], [8.925, 4.573, 16.367], [1.823, 5.592, 21.574], [9.93, 7.334, 23.591], [7.074, 2.091, 21.581], [6.163, 9.26, 11.897], [4.718, 5.962, 15.174], [2.128, 5.525, 14.545], [8.593, 9.706, 11.909], [7.164, 0.66, 13.49], [9.477, 0.673, 13.862], [3.939, 3.769, 14.228], [2.618, 5.736, 18.969], [6.619, 4.928, 19.841], [5.79, 1.547, 12.064], [7.671, 6.956, 14.211], [0.23, 10.119, 16.96], [0.678, 7.143, 19.33], [5.632, 1.16, 15.006], [4.36, 3.117, 16.942], [5.846, 3.52, 15.374], [7.652, 2.819, 13.792], [7.098, 5.528, 15.992], [9.303, 5.735, 17.767], [2.202, 3.258, 15.943], [9.693, 1.223, 16.015], [0.546, 6.427, 12.496], [9.929, 9.68, 13.066]]}, "run_times": ["melt and quench of 2 cells with the learned potential PET-MAD, 64 runs (167 atoms): 2,063 to 5,557 s each on 4 vCPUs (AMD EPYC, Intel Xeon).", "r²SCAN relaxation, 128 runs (167 atoms): 404 to 10,695 s each on 16 vCPUs (AMD EPYC, Intel Xeon).", "HSE06 single point, 3 runs (167 atoms): 471 to 1,102 s each on 16 vCPUs (AMD EPYC, Intel Xeon)."]}